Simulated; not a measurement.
{"formula": "SrBi6O4(PO4)4", "space_group": "P-1", "property": "band gap under pressure", "method": {"name": "r²SCAN, from cells of slightly less and more volume with the shape and atoms relaxed, at 0 K", "program": "dft", "known_error": "In our tests of r²SCAN on nine mostly stiff crystals without moments, the gap's dE/d ln V was on average 1.0 eV from the measured one and its dE/dP 7 meV per GPa, though a soft crystal's error per GPa can be many times that."}, "notes": ["The slopes leave out spin–orbit coupling, which can change them.", "The remaining notes are on the crystal's structure and ground state.", "With spin–orbit coupling a gap in r²SCAN is usually too narrow, so it needn't be nearer the real one than the gap without."], "caution": "Some of these results are doubtful; see the notes after them.", "values": {"gap_slope_with_pressure_meV_per_GPa": 57.9, "gap_slope_with_log_volume_eV": -3.88, "least_direct_gap_slope_with_log_volume_eV": null, "hydrostatic_bulk_modulus_GPa": 67.1}, "structure": {"cell": {"a": 6.979, "b": 7.625, "c": 9.215, "alpha": 107.25, "beta": 93.22, "gamma": 112.18}, "sites": [["Sr", "1a", 0, 0, 0], ["Bi", "2i", 0.1941, 0.6954, 0.6731], ["Bi", "2i", 0.3322, 0.1262, 0.5102], ["Bi", "2i", 0.4352, 0.7892, 0.0837], ["P", "2i", 0.0475, 0.2684, 0.7581], ["P", "2i", 0.3456, 0.3982, 0.2576], ["O", "2i", 0.0477, 0.7891, 0.4142], ["O", "2i", 0.1228, 0.8269, 0.1556], ["O", "2i", 0.1288, 0.261, 0.2782], ["O", "2i", 0.1493, 0.5005, 0.8333], ["O", "2i", 0.2123, 0.1779, 0.76], ["O", "2i", 0.3226, 0.9057, 0.9011], ["O", "2i", 0.353, 0.3261, 0.0844], ["O", "2i", 0.3737, 0.6196, 0.314], ["O", "2i", 0.4449, 0.9702, 0.6343], ["O", "2i", 0.4805, 0.6218, 0.6457]], "relaxed_in": "r²SCAN", "starting_structure": "a measured one from the Crystallography Open Database"}, "ground_state": {"method": "r²SCAN", "program": "dft", "energy_above_hull_meV_per_atom": 0, "band_gap_eV": 4.15, "band_gap_with_spin_orbit_eV": 3.6, "magnetic_order": "none"}, "notes_on_the_results": {"notes": ["With 2% less and more volume (steps of 0.02 in ln V), and the shape and atoms relaxed, the pressure changes by +1.43 and −1.25 GPa, which is a bulk modulus of 67.1 GPa. Each 1% of volume changes a by 0.28%, b by 0.34% and c by 0.36%, and the angles too.", "The r²SCAN gap changes by +76 meV when squeezed and by −79 meV when stretched, so dE/d ln V is −3.88 eV and dE/dP is 57.9 meV per GPa.", "The least direct gap changes by +70 meV when squeezed and by −78 meV when stretched. Those make no single slope. The squeezed side alone gives a dE/d ln V of −3.48 eV and the stretched side −3.89, and neither counts as a result.", "The remaining notes are on the crystal's structure and ground state.", "Without spin–orbit coupling, a wide gap in r²SCAN of an oxide of Bi is typically within about 10% of the measured edge of absorption."]}, "run_times": {"this_property": ["r²SCAN relaxation in a fixed cell, 11 runs (31 atoms, 100 k-points): from 52 s (5 steps) to 1.9 min (7 steps) on 16 vCPUs (AMD EPYC), summing to 14 min.", "r²SCAN single point with band energies, 3 runs (31 atoms, 24 k-points): from 18 s (bands at 55 k-points) to 24 s (bands at 79 k-points) on 16 vCPUs (AMD EPYC), summing to 64 s.", "Together these used 4.0 vCPU-hours."]}}